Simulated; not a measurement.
{"formula": "FeP4", "space_group": "P2_1/c", "property": "surface energy and band edges", "of": {"face": "(0 0 1)", "terminations": ["2 P, with Fe at 0.15 Å beneath it as cut", "P, with 2 P at 0.37 Å and P at 0.75 Å beneath it as cut"]}, "method": {"name": "r²SCAN on a slab, with HSE06 for the band edges that are marked so", "program": "dft", "known_error": "In our tests on ten faces, ionisation energies were on average 0.4 eV off in HSE06 and 0.8 in r²SCAN, and up to 1.1 and 1.7 too low (MgO), and seven faces' affinities 0.3 and 0.4 eV off on average, and up to 0.9 and 1.2; the surface energy is untested."}, "notes": ["The slab has no spin, so any moment that Fe would take up at the face is left out.", "The band edges given are the crystal's own.", "Broken P–P bonds may be left dangling, and a face that rebonds can have a far lower energy and other band edges.", "The surface stress is rough: in our test on one face of a metal, it went from 0.8 to 1.9 N/m with the mesh and the thickness.", "The cut breaks 11.1 Fe–P (2.22 to 2.31 Å) and 7.9 P–P (2.20 to 2.28 Å) bonds per nm², for the two new faces together.", "The slab's two sides differ, so its energy and stress are their means, and any pair of numbers is in the order of the terminations.", "The slab is bare and stoichiometric. A learned potential (PET-OMat) chose its cut and starting positions, from which r²SCAN relaxed it, with its middle held. A reconstruction may have been missed.", "The remaining notes are on the crystal's structure and ground state.", "A real form can lie above another if it is made at high pressure or temperature. DFT can also misrank two forms, as r²SCAN puts rutile above anatase, and hcp Co above bcc.", "r²SCAN puts the magnetic metals Cr, Fe and Co too low in energy beside many of their compounds, so one that has been made can seem unstable, most of all where that element is among its competing phases.", "The gap in r²SCAN is typically 20 to 30% too narrow, by our tests."], "caution": "Some of these results are doubtful; see the notes after them.", "structure": {"cell": {"a": 4.615, "b": 13.641, "c": 6.997, "beta": 101.57}, "sites": [["Fe", "2a", 0, 0, 0], ["Fe", "4e", 0.1426, 0.1695, 0.3812], ["P", "4e", 0.0725, 0.7249, 0.8644], ["P", "4e", 0.1961, 0.5535, 0.2506], ["P", "4e", 0.2636, 0.6129, 0.6953], ["P", "4e", 0.3455, 0.1072, 0.1465], ["P", "4e", 0.3686, 0.056, 0.5706], ["P", "4e", 0.4927, 0.2195, 0.9686]], "relaxed_in": "r²SCAN", "starting_structure": "a calculated one from the Materials Project", "slab": {"atoms": 90, "thickness_A": 20.6, "surface_cell": {"a": 4.62, "b": 13.64, "gamma": 90.0}}}, "values": {"mean_surface_energy_J_per_m2": 1.7, "ionisation_energy_eV": [5.31, 5.38], "electron_affinity_eV": [4.08, 4.15], "ionisation_energy_hse06_eV": [5.7, 5.76], "electron_affinity_hse06_eV": [3.66, 3.72], "work_function_eV": [4.96, 5.03], "mean_tensile_surface_stress_averaged_over_directions_N_per_m": 1.6, "outer_atoms_move_out_from_slab_middle_A": [{"P": {"least": -0.1, "greatest": 0.0}}, {"P": -0.09}]}, "ground_state": {"method": "r²SCAN", "program": "dft", "energy_above_hull_meV_per_atom": 6, "magnetic_order": "none"}, "notes_on_the_results": {"notes": ["Relaxing forms new P–P bonds of 2.20 Å in place of severed ones.", "It moves P atoms by up to 1.1 Å, so the values are of a face that has rearranged, and may no longer end as it was cut.", "The slab has next to no gap, because its faces have states of their own or charge passes between them. Moments or a larger reconstruction could open a gap and lower the energy.", "The band edges in HSE06 rest on its gap for the crystal, of 2.04 eV. If this gap lies between the filled and the empty d levels of Fe, HSE06 may overstate it, since in pyrite it sets such levels over 1 eV farther apart than GW does (Zhang and Jiang, 2021, Front. Chem. 9, 747972).", "HSE06 was run on a mesh that is coarse for a slab with no gap, so its band edges are less sure.", "Another cut of this face gives 1.7 J/m².", "The remaining notes are on the crystal's structure and ground state.", "The crystal lies 6 meV per atom above another structure of this formula, a measured one (COD 1539808) in space group C2/c."]}, "run_times": {"this_property": ["The learned potential PET-OMat, first guess at the structure, which DFT may not use (30 atoms): 13 s on 4 vCPUs (AMD EPYC).", "The learned potential PET-OMat, screening and relaxations of candidate slabs, 3 runs (at most 128 atoms): from 2.3 min (1 face) to 11 min (13 faces) on 16 vCPUs (AMD EPYC), summing to 16 min.", "r²SCAN relaxation in a fixed cell, 12 runs (cell with vacuum): from 21 s (30 atoms, 12 k-points, 8 steps) to 5.8 min (180 atoms, 12 k-points, 8 steps) on 16 vCPUs (AMD EPYC), summing to 21 min.", "r²SCAN single point, 21 runs: from 12 s (30 atoms, 105 k-points) to 5.1 min (180 atoms, 24 k-points, cell with vacuum) on 16 vCPUs (AMD EPYC), summing to 28 min.", "r²SCAN single point, 2 runs (30 atoms): 26 s (40 k-points) and 30 s (12 k-points, cell with vacuum) on 4 vCPUs (AMD EPYC).", "r²SCAN single point with band energies, 5 runs (cell with vacuum): from 1.8 min (60 atoms, 35 k-points, bands at 29 k-points) to 7.0 min (180 atoms, 24 k-points, bands at 14 k-points) on 16 vCPUs (AMD EPYC), summing to 19 min.", "r²SCAN single point with band energies, 2 runs (30 atoms, bands at 1 k-point): 16 s (24 k-points) and 27 s (36 k-points) on 4 vCPUs (AMD EPYC).", "HSE06 single point with band energies (30 atoms, 36 k-points, bands at 7 k-points): 47 s on 32 vCPUs (AMD EPYC).", "HSE06 single point (120 atoms, 6 k-points, cell with vacuum): 13 min on 32 vCPUs (Intel Xeon).", "HSE06 single point, 4 runs (cell with vacuum): from 65 s (30 atoms, 12 k-points) to 4.2 min (60 atoms, 10 k-points) on 16 vCPUs (AMD EPYC), summing to 11 min.", "Together these used 32 vCPU-hours.", "These runs were for 5 cuts of its faces together."]}}